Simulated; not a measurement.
{"formula": "FrAuBr4", "space_group": "P2_1/c", "property": "relaxed structure and formation energy", "method": {"name": "r²SCAN+rVV10", "program": "dft", "known_error": "On compounds with a large volume per atom in our tests, it missed measured formation enthalpies by 0.06 eV per atom and volumes by 1.7% on average."}, "notes": ["A learned potential took the relaxation's first steps, and DFT finished it. No distortion of lower symmetry was looked for, except any that an order of spins or orbitals brings, so the crystal may be unstable against one.", "The values with spin–orbit coupling rest on a further run, with no atom moved. All the others leave it out.", "The hull is built from a list of measured and predicted phases of these elements, in the same method. Most of those were relaxed by a learned potential and then loosely by DFT, which in a few left the potential's cell as it was.", "A label such as Br1 counts that element's sites, in the structure's order.", "The formation energy is relative to bcc Fr (a calculated form, as the solid has never been made), fcc Au and solid Br₂.", "Nearly all the compounds of Fr from which the hull is built are copies of like elements' compounds, so a missing competing phase is likelier than usual.", "Francium has no stable isotope, so this crystal is radioactive.", "In our tests on compounds of Rh, Ir, Pd, Pt or Au with oxygen or a halogen, the gap in r²SCAN+rVV10 was typically 30 to 50% narrower than HSE06's, which may itself be too wide.", "With spin–orbit coupling a gap in r²SCAN+rVV10 is usually too narrow, so it needn't be nearer the real one than the gap without."], "caution": "Some of these results are doubtful; see the notes after them.", "values": {"formation_energy_eV_per_atom": -0.857, "energy_above_hull_meV_per_atom": 0, "band_gap_eV": 1.64, "gap_is_direct": false, "least_direct_gap_eV": 1.69, "density_g_per_cm3": 5.61, "volume_Å3_per_atom": 36.46, "magnetic_order": "none", "formation_energy_with_spin_orbit_eV_per_atom": -0.858, "band_gap_with_spin_orbit_eV": 1.49, "least_direct_gap_with_spin_orbit_eV": 1.55, "dimensions_of_bonding": 3, "is_polar": false, "nearest_neighbours_Å": {"Au–Br": 2.44, "Fr–Br": 3.67}, "neighbours": {"Fr": "10 Br at 3.67 to 3.83 Å", "Au": "4 Br (2 at 2.44 and 2 at 2.46 Å) [AuBr₄ square]", "Br1": "1 Au at 2.44 Å and 3 Fr (1 at 3.67, 1 at 3.69 and 1 at 3.76 Å)", "Br2": "1 Au at 2.46 Å and 2 Fr at 3.83 Å"}, "lowest_mixture_of_other_formulas": [{"formula": "Fr3Au2Br11", "space_group": "P2_1/c", "share_of_atoms": 0.533, "formation_energy_eV_per_atom": -0.924, "structure_is_by_analogy": true}, {"formula": "FrAuBr3", "space_group": "I4/mmm", "share_of_atoms": 0.333, "formation_energy_eV_per_atom": -1.01, "structure_is_by_analogy": true}, {"formula": "AuBr3", "space_group": "P2_1/c", "share_of_atoms": 0.133, "formation_energy_eV_per_atom": -0.172, "structure_is_from": "the Materials Project"}], "energy_above_that_mixture_meV_per_atom": -4}, "structure": {"cell": {"a": 7.625, "b": 6.472, "c": 10.464, "beta": 122.08}, "sites": [["Fr", "2a", 0, 0, 0], ["Au", "2d", 0.5, 0, 0.5], ["Br", "4e", 0.1271, 0.0081, 0.3933], ["Br", "4e", 0.4516, 0.7117, 0.3311]], "relaxed_in": "r²SCAN+rVV10", "before_relaxation": {"source": "a guess, made by putting other elements into another crystal's structure, with its cell estimated from like compounds, by learned potentials and a fit to DFT's volumes", "space_group": "P2_1/c", "cell": {"a": 7.74, "b": 6.453, "c": 10.901, "beta": 122.92}, "sites": [["Fr", "2a", 0, 0, 0], ["Au", "2d", 0.5, 0, 0.5], ["Br", "4e", 0.1221, 0.0077, 0.3845], ["Br", "4e", 0.4567, 0.7169, 0.3306]]}}, "notes_on_the_results": {"notes": ["Another structure of this formula, one built by analogy with a form of CsAuCl₄, in space group C2/c, is level with the crystal, and has nearly the same volume.", "The relaxed crystal is itself among the listed phases, one built by analogy with a form of RbAuBr₄.", "No moments survive from a start with parallel spins.", "The band gap is indirect, from the zone-boundary point k = (0.5, 0, 0) to Γ. The least direct gap lies at the zone-boundary point k = (0.5, 0, 0). Here k is in the reciprocal axes of the conventional cell."]}, "run_times": {"relaxation_and_ground_state": ["The learned potential PET-MAD, first guess at the structure, which DFT may not use (12 atoms): 9 s on 4 vCPUs (AMD EPYC).", "r²SCAN+rVV10 single point, 2 runs (12 atoms): 44 s (18 k-points) and 1.8 min (24 k-points, spin-polarised) on 4 vCPUs (Intel Xeon).", "r²SCAN+rVV10 relaxation, 2 runs (12 atoms): 52 s (90 k-points, 2 steps) and 96 s (24 k-points, 9 steps) on 16 vCPUs (Intel Xeon).", "r²SCAN+rVV10 single point with band energies, 2 runs (12 atoms, 24 k-points): 17 s (bands at 27 k-points) and 29 s (bands at 73 k-points) on 16 vCPUs (Intel Xeon).", "r²SCAN+rVV10+SOC single point with band energies, 2 runs (12 atoms, 18 k-points): 33 s (bands at 13 k-points) and 5.5 min (with a search for the band edges over many further k-points) on 16 vCPUs (AMD EPYC).", "Together these used 2.6 vCPU-hours."]}}